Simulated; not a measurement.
{"formula": "Ba3GeS5", "space_group": "Pnma", "property": "relaxed structure and ground state", "method": {"name": "r²SCAN0", "program": "dft", "in_general": "The crystal is relaxed with density functional theory in a plane-wave PAW code, using r²SCAN0, a hybrid of r²SCAN with a quarter of exact exchange, with spin. DFT starts from a learned potential's guess (PET-MAD or PET-OMat) where that lies near the starting structure, and from the starting structure too where the guess goes far. A few collinear magnetic orders are tried wherever a moment survives, and the relaxation keeps the starting symmetry unless such an order lowers it. All this is at 0 K, for perfectly ordered crystals, without zero-point energy, spin–orbit coupling, a Hubbard U or long-range dispersion forces. Here r²SCAN relaxes each crystal first and searches its magnetic orders. r²SCAN0 then relaxes it again on a coarser k-mesh, and its energy is corrected to the usual mesh by the change that r²SCAN shows between the two. In HSE06, where we tested it, that leaves an error of about 2 meV per atom in an insulator, and up to 20 in a metal. Where both functionals give a crystal no moments and a gap of over 0.15 eV, and r²SCAN shows that the coarser mesh displaces its structure, that is corrected in the same way.", "caveats": ["Here k is in the reciprocal axes of the conventional cell. r²SCAN0 is meant for wide gaps. In our tests, those that it put under 5 eV were 0.8 eV too wide on average."]}, "structure": {"cell": {"a": 12.086, "b": 9.569, "c": 8.657}, "sites": [["Ba", "4c", 0.0201, 0.25, 0.1144], ["Ba", "8d", 0.1828, 0.0185, 0.577], ["Ge", "4c", 0.4014, 0.25, 0.8043], ["S", "4c", 0.2219, 0.25, 0.8498], ["S", "4c", 0.2663, 0.25, 0.3183], ["S", "4c", 0.4976, 0.25, 0.0171], ["S", "8d", 0.0558, 0.5611, 0.179]], "relaxed_in": "r²SCAN0", "starting_structure": "a measured one from the Crystallography Open Database", "before_relaxation": {"space_group": "Pnma", "cell": {"a": 12.053, "b": 9.55, "c": 8.598}, "sites": [["Ba", "4c", 0.0215, 0.25, 0.1114], ["Ba", "8d", 0.1808, 0.0182, 0.5771], ["Ge", "4c", 0.4008, 0.25, 0.805], ["S", "4c", 0.2196, 0.25, 0.851], ["S", "4c", 0.2664, 0.25, 0.3186], ["S", "4c", 0.4972, 0.25, 0.0214], ["S", "8d", 0.0571, 0.5592, 0.1806]]}}, "values": {"volume_Å3_per_atom": 27.81, "density_g_per_cm3": 4.28, "formation_energy_eV_per_atom": -1.959, "band_gap_eV": 4.22, "least_direct_gap_eV": 4.32, "magnetic_order": "none"}, "measured": ["Measured at an unlisted temperature: a = 12.053 Å, b = 9.550 Å and c = 8.598 Å (Pan et al., Journal of Solid State Chemistry, 2014; COD 1562237). The relaxed volume is 1.2% larger. In the measured cell, the relaxed fractional coordinates put every atom within 0.04 Å of its measured place."], "notes_on_the_results": {"notes": ["Relaxed Ba₃GeS₅: space group Pnma, 36 atoms in the primitive cell, 27.81 Å³ per atom, 4.28 g/cm³", "Neighbours: Ba1 has 8 S at 3.06 to 3.46 Å [BaS₈ triangular dodecahedron]. Ba2 has 9 S at 3.25 to 3.85 Å and 1 Ge at 3.63 Å. Ge has 4 S (2 at 2.17, 1 at 2.18 and 1 at 2.21 Å) [GeS₄ tetrahedron]. S1 and S3 have 1 Ge at 2.18 to 2.21 Å and 5 Ba at 3.20 to 3.43 Å. S2 has 6 Ba at 3.12 to 3.46 Å. S4 has 1 Ge at 2.17 Å and 5 Ba at 3.06 to 3.85 Å.", "Formation energy: −1.959 eV per atom, from bcc Ba (space group Im-3m), Ge (space group Fd-3m) and orthorhombic S₈ (space group Fddd).", "Magnetism: no moments.", "r²SCAN had relaxed the crystal to 27.99 Å³ per atom.", "Band gap (r²SCAN0): 4.22 eV, indirect, from Γ to a point near k = (0, 0, 0.46). The least direct gap is 4.32 eV, at a point near k = (0, 0, 0.35). On this structure r²SCAN's gap is 2.62 eV, and its least direct gap is 2.71 eV. Here k is in the reciprocal axes of the conventional cell. r²SCAN0 is meant for wide gaps. In our tests, those that it put under 5 eV were 0.8 eV too wide on average."]}, "run_times": {"this_calculation": ["The learned potential PET-MAD, first guess at the structure, which DFT may not use (36 atoms): 13 s on 4 vCPUs (AMD EPYC).", "r²SCAN single point, 3 runs (36 atoms): from 19 s (8 k-points) to 1.8 min (54 k-points) on 4 vCPUs, summing to 2.9 min.", "r²SCAN single point (36 atoms, 54 k-points): 13 s on 16 vCPUs (AMD EPYC).", "r²SCAN relaxation (36 atoms, 12 k-points, 5 steps): 45 s on 4 vCPUs (Intel Xeon 6975P-C).", "r²SCAN0 relaxation (36 atoms, 8 k-points, 5 steps): 86 s on 32 vCPUs (AMD EPYC).", "r²SCAN single point with band energies, 3 runs (36 atoms, 12 k-points): from 16 s (bands at 14 k-points) to 26 s (bands at 48 k-points) on 16 vCPUs (AMD EPYC), summing to 64 s.", "r²SCAN0 single point with band energies (36 atoms, 4 k-points, bands at 2 k-points): 32 s on 32 vCPUs (Intel Xeon).", "Together these used 99 vCPU-minutes."]}}